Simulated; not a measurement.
{"material": "amorphous SiO₂/largely crystalline HfO₂ with an oxide layer of 75% Nd and 25% Dy", "family": "dipole layers between amorphous silica and largely crystalline hafnia", "design": {"dopant": "Dy", "codopant": "Nd", "share": 75}, "added_cations_1e14_per_cm2": {"Dy": 1.81, "Nd": 5.44}, "method": "Learned potentials made this structure. NEP89 quenched the two films, and PET-MAD relaxed them, and then, with every mass set to 25 u, melted the middle of the stack at 5000 K, held it at 3200 K for 4.5 ps, cooled it to 1400 K in 9 ps and then to 100 K, and relaxed it. r²SCAN in our DFT code at 500 eV (PAW, Γ point, dipole correction) then relaxed it for up to 12 steps, towards 0.12 eV/Å. Atoms tagged 0 stayed where the potentials put them, and those tagged 2 moved as one body. The undoped stacks' and crystalline oxides' values were calculated beforehand in our DFT code, with the same PAW files. A threshold shift is the vacuum step of a blank, which is the same stack with a layer of HfO₂, less this stack's. The learned potential is poor for open 4f shells, so it melted Y in place of Dy, and only the DFT relaxation tells the two apart. There Dy is trivalent, with its 4f electrons held in the core, so their levels are left out of the gap. The learned potential is poor for open 4f shells, so it melted La in place of Nd, and only the DFT relaxation tells the two apart. There Nd is trivalent, with its 4f electrons held in the core, so their levels are left out of the gap.", "check_against_measurements": "This method missed its check: for six elements, differences between mean shifts were 0.32 V off, where 0.25 was allowed and predicting no change gives 0.44. That supports a large change's direction, and not its size. The other quantities are unchecked. Measured with Dy alone, in other stacks: about −0.25 V from a 1 nm cap, of which an unknown share reached the interface (Van Elshocht et al., Journal of Vacuum Science and Technology B 27, 209, 2009). No measured shift was compared for Nd.", "limits": "There is no silicon channel, gate metal or fixed charge, and the layer was put at the interface by hand. The potentials have no explicit long-range electrostatics. PET-MAD's energies favour large dipoles more than r²SCAN's do, so it probably exaggerates differences between layers. The slab's free faces can set its gap. The melt's height is fixed by an assumed volume for each oxide, which the added thickness mostly repeats.", "note": "This is one small glass. Its step scatters from glass to glass by 0.6 to 1.2 V, depending on the layer, so only the mean of many is a prediction. A state's shares are as our DFT code divides it among the atoms, and another division would give other shares.", "caution": "Some of these results are doubtful; see the notes after them.", "zero_of_the_shifts": "The blank only adds HfO₂ to HfO₂, which should shift nothing, yet its vacuum step lies 0.26 ± 0.05 V from that of the stack with no layer, for an unknown cause. So the zero of these shifts is unsure by about that much, and those from the blank were mostly more negative than the measured ones.", "threshold_shift_of_all_cells_V": {"mean": -0.584, "standard_error": 0.072, "cells": 128, "mean_from_the_stack_with_no_layer": -0.319}, "r2SCAN": {"vacuum_step_hafnia_less_silica_eV": -1.66, "slab_gap_eV": 3.774, "highest_filled_state_shares": {"O": 0.95, "Si": 0.02, "Hf": 0.02, "Nd": 0.01, "Dy": 0.01}, "lowest_empty_state_shares": {"O": 0.39, "Si": 0.0, "Hf": 0.61, "Nd": 0.0, "Dy": 0.0}, "threshold_shift_V": 0.694, "largest_force_left_eV_per_angstrom": 0.106, "dopants": {"Dy": {"effective_coordination_number": 5.07, "oxygen_bond_angstrom": 2.246, "share_of_its_oxygens_on_Si": 0.38, "share_of_its_oxygens_on_Hf": 0.46}, "Nd": {"effective_coordination_number": 5.94, "oxygen_bond_angstrom": 2.403, "share_of_its_oxygens_on_Si": 0.36, "share_of_its_oxygens_on_Hf": 0.56}}, "Si_O_Si_bridges": 43, "oxygens_on_one_Si": 10, "O_O_bonds": 0}, "HSE06_on_that_structure": {"vacuum_step_hafnia_less_silica_eV": -1.799, "slab_gap_eV": 4.799}, "structure_from_the_learned_potentials": {"cell_angstrom": [10.5, 10.5, 29.0], "elements": "O Si Si Si O O O Si O O O O O O O Si O O Si Si O O Si O O Si O O Si O Si O Si O Si O O O Si O O O O O Si Si O O O Si O O O O Si O O Si O O O O O Si O Si O Si Si Si O O O O Hf O O O Hf Hf O Hf O Hf Hf O O Hf O O O O Hf O O O O Hf Hf O O O Hf O O Hf O O O O Hf O Hf Hf O O Hf Hf Hf O O O O O O O O O Hf O O Hf Hf Hf Hf O O O O Hf O O O O Nd O Nd Nd Nd O O O Nd O O O Dy Nd O O Dy O O O", "tags": "00010101100101010011101101110001011110000001000010010101011110101100010112121211111222221212111212222222112122211212121121221211112122121122211111111111111111111111", "positions_angstrom": [[7.743, 0.365, 5.423], [9.655, 6.299, 8.042], [7.18, 1.645, 6.298], [9.253, 6.938, 11.268], [1.966, 5.513, 5.625], [2.765, 3.6, 9.654], [10.245, 7.582, 7.257], [2.336, 9.485, 10.193], [1.517, 0.308, 10.726], [6.762, 8.245, 5.229], [7.498, 1.3, 7.876], [9.684, 10.489, 9.594], [8.402, 5.485, 7.391], [2.416, 3.422, 12.321], [0.429, 5.288, 7.964], [1.369, 0.508, 13.891], [3.124, 0.401, 6.65], [3.268, 7.054, 7.388], [3.228, 7.065, 14.68], [3.454, 3.265, 11.124], [8.218, 6.475, 12.435], [9.973, 4.476, 5.672], [4.425, 5.915, 11.067], [5.207, 6.829, 12.083], [5.882, 6.712, 7.216], [1.726, 6.992, 11.905], [9.268, 6.574, 9.638], [7.205, 10.052, 9.998], [1.796, 0.036, 7.52], [5.55, 1.588, 6.099], [4.544, 6.226, 7.974], [1.614, 8.257, 10.905], [3.195, 3.532, 8.066], [0.192, 6.44, 11.919], [9.666, 1.991, 12.209], [8.675, 2.916, 13.043], [0.428, 1.641, 13.185], [1.057, 1.199, 8.414], [6.973, 10.341, 8.425], [4.412, 6.795, 5.089], [4.245, 4.676, 7.592], [9.366, 8.758, 5.238], [4.045, 2.17, 8.175], [4.72, 4.309, 11.235], [7.913, 9.271, 5.818], [8.308, 4.665, 5.994], [7.144, 5.593, 5.191], [2.264, 9.379, 8.565], [2.077, 1.291, 15.141], [2.872, 6.86, 5.81], [5.365, 10.351, 8.067], [4.737, 6.412, 9.545], [7.734, 9.245, 7.467], [3.819, 9.698, 10.799], [6.051, 6.814, 5.604], [10.287, 2.294, 10.715], [7.751, 3.126, 5.968], [8.66, 9.999, 10.733], [3.786, 5.54, 14.59], [4.427, 8.184, 14.694], [2.162, 7.298, 13.435], [1.903, 3.441, 7.054], [6.826, 6.26, 15.117], [0.908, 4.65, 6.531], [2.801, 6.01, 11.254], [4.009, 0.278, 12.006], [0.64, 10.018, 6.549], [0.274, 8.526, 6.057], [4.538, 0.976, 7.217], [0.382, 1.052, 9.847], [1.712, 7.989, 5.42], [9.04, 8.568, 11.297], [8.853, 4.128, 20.079], [2.162, 5.846, 22.089], [10.154, 2.551, 19.82], [10.135, 2.351, 21.883], [7.906, 0.759, 16.154], [2.162, 9.346, 22.092], [4.747, 2.285, 19.785], [4.85, 5.742, 19.742], [6.079, 0.65, 20.209], [9.961, 5.888, 19.706], [9.088, 7.854, 16.135], [3.628, 9.345, 23.49], [6.292, 0.602, 22.388], [7.408, 2.353, 22.09], [4.88, 5.851, 21.906], [6.292, 7.6, 22.388], [8.62, 2.165, 18.522], [4.923, 0.599, 23.862], [0.838, 5.927, 18.157], [7.738, 4.102, 23.906], [9.885, 9.098, 19.847], [3.35, 6.106, 18.494], [10.444, 0.499, 16.662], [7.405, 9.352, 22.093], [3.589, 3.932, 19.734], [3.628, 2.345, 23.49], [8.885, 2.35, 23.47], [10.177, 7.601, 23.837], [7.737, 0.603, 23.905], [10.133, 5.85, 21.883], [3.627, 5.845, 23.488], [4.88, 9.351, 21.906], [0.723, 7.534, 20.294], [1.452, 0.403, 17.99], [2.48, 7.595, 23.906], [8.359, 9.807, 18.708], [2.48, 4.095, 23.906], [4.923, 7.597, 23.863], [1.048, 0.596, 22.371], [2.711, 9.742, 17.05], [2.06, 7.672, 17.937], [1.048, 4.095, 22.368], [7.736, 9.526, 14.201], [2.48, 0.595, 23.911], [7.482, 4.048, 18.53], [8.885, 5.849, 23.47], [2.168, 4.366, 18.345], [0.048, 4.1, 15.325], [10.178, 4.097, 23.838], [6.114, 4.096, 20.255], [10.175, 0.6, 23.838], [4.923, 4.099, 23.864], [0.555, 9.068, 18.239], [4.881, 2.352, 21.907], [3.134, 3.773, 16.764], [5.702, 9.726, 17.851], [4.736, 9.489, 19.679], [5.748, 7.616, 20.058], [2.163, 2.344, 22.092], [9.298, 9.656, 15.464], [1.047, 7.596, 22.368], [8.884, 9.35, 23.47], [7.134, 0.692, 18.027], [7.407, 5.851, 22.091], [0.894, 4.149, 20.208], [0.866, 2.572, 18.121], [7.738, 7.6, 23.905], [6.292, 4.101, 22.389], [10.133, 9.35, 21.883], [3.141, 8.521, 19.389], [0.462, 0.59, 20.016], [2.748, 0.071, 13.091], [2.152, 3.691, 14.503], [3.473, 0.836, 19.285], [6.958, 1.308, 13.778], [5.378, 4.34, 15.896], [7.392, 7.543, 17.81], [5.288, 10.401, 12.918], [6.006, 5.49, 18.09], [8.694, 7.484, 19.827], [4.12, 10.476, 15.426], [8.729, 0.612, 11.941], [8.683, 5.618, 18.068], [5.203, 2.099, 14.984], [9.6, 2.52, 16.432], [8.971, 5.7, 14.754], [2.346, 7.209, 16.035], [0.387, 9.779, 14.232], [6.389, 7.757, 13.513], [7.745, 3.753, 16.431], [4.124, 1.755, 11.34], [5.945, 2.442, 18.157]]}, "structure_after_r2SCAN": {"cell_angstrom": [10.5, 10.5, 29.0], "elements": "O Si Si Si O O O Si O O O O O O O Si O O Si Si O O Si O O Si O O Si O Si O Si O Si O O O Si O O O O O Si Si O O O Si O O O O Si O O Si O O O O O Si O Si O Si Si Si O O O O Hf O O O Hf Hf O Hf O Hf Hf O O Hf O O O O Hf O O O O Hf Hf O O O Hf O O Hf O O O O Hf O Hf Hf O O Hf Hf Hf O O O O O O O O O Hf O O Hf Hf Hf Hf O O O O Hf O O O O Nd O Nd Nd Nd O O O Nd O O O Dy Nd O O Dy O O O", "tags": "00010101100101010011101101110001011110000001000010010101011110101100010112121211111222221212111212222222112122211212121121221211112122121122211111111111111111111111", "positions_angstrom": [[7.743, 0.365, 5.423], [9.655, 6.299, 8.042], [7.18, 1.645, 6.298], [9.229, 6.939, 11.232], [1.966, 5.513, 5.625], [2.729, 3.571, 9.625], [10.245, 7.582, 7.257], [2.232, 9.404, 10.169], [1.414, 0.21, 10.745], [6.762, 8.245, 5.229], [7.498, 1.3, 7.876], [9.643, 10.542, 9.514], [8.402, 5.485, 7.391], [2.441, 3.217, 12.221], [0.429, 5.288, 7.964], [1.393, 0.531, 13.862], [3.124, 0.401, 6.65], [3.268, 7.054, 7.388], [3.174, 7.166, 14.387], [3.476, 3.165, 11.036], [8.157, 6.527, 12.372], [9.973, 4.476, 5.672], [4.364, 5.844, 11.025], [5.129, 6.76, 12.036], [5.882, 6.712, 7.216], [1.666, 6.944, 11.731], [9.239, 6.564, 9.618], [7.203, 10.055, 10.006], [1.796, 0.036, 7.52], [5.55, 1.588, 6.099], [4.544, 6.226, 7.974], [1.465, 8.092, 10.62], [3.195, 3.532, 8.066], [0.141, 6.387, 11.9], [9.72, 2.0, 12.197], [8.699, 2.869, 13.07], [0.428, 1.726, 13.275], [1.057, 1.199, 8.414], [6.973, 10.341, 8.425], [4.412, 6.795, 5.089], [4.245, 4.676, 7.592], [9.366, 8.758, 5.238], [4.045, 2.17, 8.175], [4.713, 4.242, 11.159], [7.913, 9.271, 5.818], [8.308, 4.665, 5.994], [7.144, 5.593, 5.191], [2.264, 9.379, 8.565], [2.094, 1.274, 15.174], [2.872, 6.86, 5.81], [5.365, 10.351, 8.067], [4.714, 6.401, 9.537], [7.734, 9.245, 7.467], [3.696, 9.561, 10.818], [6.051, 6.814, 5.604], [10.346, 2.319, 10.72], [7.751, 3.126, 5.968], [8.688, 10.003, 10.688], [3.664, 5.614, 14.24], [4.393, 8.253, 14.501], [2.208, 7.544, 13.114], [1.903, 3.441, 7.054], [6.73, 6.598, 15.006], [0.908, 4.65, 6.531], [2.73, 5.888, 11.176], [3.986, 0.229, 11.902], [0.64, 10.018, 6.549], [0.274, 8.526, 6.057], [4.538, 0.976, 7.217], [0.371, 1.052, 9.833], [1.712, 7.989, 5.42], [9.101, 8.58, 11.235], [8.807, 4.319, 19.431], [2.106, 6.063, 21.419], [10.12, 2.733, 19.122], [10.079, 2.568, 21.212], [7.755, 0.995, 15.567], [2.107, 9.564, 21.422], [4.671, 2.523, 19.115], [4.779, 5.944, 19.127], [6.027, 0.874, 19.536], [9.851, 6.098, 19.048], [9.065, 8.006, 15.806], [3.573, 9.562, 22.819], [6.237, 0.82, 21.718], [7.352, 2.571, 21.42], [4.825, 6.069, 21.235], [6.237, 7.817, 21.718], [8.553, 2.37, 17.856], [4.868, 0.816, 23.192], [0.73, 6.079, 17.57], [7.683, 4.32, 23.236], [9.796, 9.322, 19.163], [3.236, 6.314, 18.009], [10.268, 0.758, 16.141], [7.35, 9.569, 21.423], [3.521, 4.152, 19.238], [3.573, 2.562, 22.82], [8.83, 2.568, 22.8], [10.122, 7.818, 23.167], [7.681, 0.82, 23.235], [10.078, 6.067, 21.212], [3.572, 6.063, 22.817], [4.824, 9.568, 21.236], [0.66, 7.757, 19.588], [1.44, 0.638, 17.26], [2.425, 7.812, 23.236], [8.286, 9.978, 17.974], [2.425, 4.313, 23.235], [4.868, 7.814, 23.193], [0.993, 0.813, 21.7], [2.729, 9.737, 16.653], [1.946, 7.89, 17.526], [0.993, 4.313, 21.698], [7.7, 9.619, 13.869], [2.424, 0.812, 23.24], [7.435, 4.237, 17.923], [8.83, 6.067, 22.8], [2.103, 4.574, 17.83], [0.115, 4.358, 14.924], [10.123, 4.314, 23.168], [6.074, 4.284, 19.62], [10.12, 0.817, 23.168], [4.868, 4.316, 23.194], [0.465, 9.331, 17.574], [4.826, 2.57, 21.237], [3.255, 3.885, 16.404], [5.623, 9.926, 17.178], [4.642, 9.695, 19.038], [5.714, 7.835, 19.367], [2.107, 2.561, 21.422], [9.235, 9.789, 15.125], [0.992, 7.814, 21.698], [8.828, 9.567, 22.8], [7.066, 0.916, 17.443], [7.352, 6.068, 21.421], [0.833, 4.342, 19.586], [0.852, 2.798, 17.486], [7.683, 7.817, 23.234], [6.237, 4.318, 21.718], [10.078, 9.567, 21.212], [3.079, 8.674, 19.006], [0.401, 0.804, 19.362], [2.778, 0.212, 13.046], [2.169, 3.746, 14.327], [3.435, 1.048, 18.596], [6.861, 1.358, 13.418], [5.359, 4.462, 15.404], [7.18, 7.705, 17.22], [5.271, 10.293, 12.771], [5.902, 5.642, 17.488], [8.618, 7.7, 19.179], [4.238, 10.514, 15.178], [8.81, 0.63, 11.88], [8.577, 5.82, 17.41], [5.132, 2.225, 14.546], [9.451, 2.707, 15.611], [8.932, 5.939, 14.692], [2.202, 7.266, 15.661], [0.425, 9.766, 14.015], [6.333, 7.896, 13.292], [7.702, 4.003, 15.791], [4.187, 1.657, 11.151], [5.89, 2.687, 17.502]]}, "notes_on_the_results": {"known_limit": "Where our DFT code holds a lanthanide's 4f shell in the core, it uses pslibrary's PAW files with an added f projector. That projector was set by agreement with VASP, so a repeat in VASP isn't wholly independent. "}, "run_times": ["melt and quench of 2 cells with the learned potential PET-MAD, 64 runs (164 atoms): 2,217 to 6,336 s each on 4 vCPUs (AMD EPYC, Intel Xeon).", "r²SCAN relaxation in our DFT code, 128 runs (164 atoms): 153 to 1,060 s each on 16 vCPUs (AMD EPYC, Intel Xeon).", "HSE06 single point in our DFT code, 4 runs (164 atoms): 430 to 1,171 s each on 16 vCPUs (AMD EPYC, Intel Xeon)."]}